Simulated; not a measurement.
{"formula": "TiO2", "space_group": "P4_2/mnm", "property": "the elastic constants, and the bulk, shear and Young's moduli", "method": {"name": "small strains, starting from the crystal as relaxed in r²SCAN", "program": "our DFT code", "run_in": "r²SCAN", "as_run": ["Our DFT code strained the relaxed crystal, in r²SCAN."], "in_general": "The cell is strained slightly along each independent direction, its atoms are relaxed, and the elastic constants are read from the stresses, in the ground state's own method and magnetic order. The moduli are Hill's means for a dense polycrystal at 0 K. They say how a perfect crystal gives at first, and nothing of when it yields or breaks. Our DFT code, VASP or ABINIT gives the forces and stresses, and our own scripts fit the constants to them. Outside our DFT code they also relax the atoms, and they correct VASP's stress for its cutoff."}, "notes": ["Our DFT code strained the relaxed crystal, in r²SCAN."], "structure": {"cell": {"a": 4.597, "c": 2.953}, "sites": [["Ti", "2a", 0, 0, 0], ["O", "4f", 0.3046, 0.3046, 0]], "relaxed_in": "r²SCAN", "starting_structure": "a measured one from the Crystallography Open Database"}, "values": {"bulk_modulus_in_GPa": 235, "shear_modulus_in_GPa": 120, "Young's_modulus_in_GPa": 307}, "notes_on_the_results": {"notes": ["Elastic constants in GPa (atoms relaxed under strains of about 1%, x along a and y in the plane of a and b): C₁₁ = 291, C₁₂ = 198, C₁₃ = 165, C₃₃ = 517, C₄₄ = 128, C₆₆ = 237.", "A polycrystal, by Hill's mean: bulk modulus 235 GPa, shear modulus 120 GPa, Young's modulus 307 GPa, Poisson's ratio 0.28."]}, "run_times": {"this_calculation": ["Our DFT code, r²SCAN relaxation in a fixed cell for the elastic constants, 5 runs (6 atoms, 300 k-points): from 6 s (2 steps) to 14 s (4 steps) on 4 vCPUs, summing to 54 s."]}}